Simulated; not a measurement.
{"formula": "Ti3PdN", "space_group": "Cmcm", "property": "relaxed structure and formation energy", "method": {"name": "r²SCAN", "program": "dft", "known_error": "On compounds other than oxides and halides in our tests, it missed measured formation enthalpies by 0.06 eV per atom and volumes by 1.6% on average. Its competing phases and elements may have used any of our builds. Put on one zero, their energies agreed within 0.13 meV per atom in nine of ten, but about one magnetic run in fifty ended in another state."}, "notes": ["A learned potential took the relaxation's first steps, and DFT finished it. No distortion of lower symmetry was looked for, except any that an order of spins or orbitals brings, so the crystal may be unstable against one.", "The hull is built from a list of measured and predicted phases of these elements, in the same method. Most of those were relaxed by a learned potential and then loosely by DFT, which in a few left the potential's cell as it was.", "In our tests the cohesive energies of 22 transition metals missed by 0.4 eV per atom on average, and a compound carries its elements' errors in proportion.", "The states at the Fermi level are averaged over about 0.1 eV.", "A label such as Ti1 counts that element's sites, in the structure's order."], "structure": {"cell": {"a": 3.041, "b": 10.876, "c": 8.265}, "sites": [["Ti", "4c", 0, 0.0454, 0.25], ["Ti", "8f", 0, 0.3767, 0.0514], ["Pd", "4c", 0, 0.7476, 0.25], ["N", "4a", 0, 0, 0]], "relaxed_in": "r²SCAN", "before_relaxation": {"source": "a calculated one from the Alexandria database", "space_group": "Cmcm", "cell": {"a": 3.055, "b": 10.944, "c": 8.308}, "sites": [["Ti", "4c", 0, 0.0444, 0.25], ["Ti", "8f", 0, 0.3769, 0.0501], ["Pd", "4c", 0, 0.7476, 0.25], ["N", "4a", 0, 0, 0]]}}, "values": {"formation_energy_eV_per_atom": -1.106, "energy_above_hull_meV_per_atom": 17, "cohesive_energy_eV_per_atom": 5.69, "band_gap_eV": 0.0, "states_at_fermi_level_per_eV_per_atom": 0.69, "unenhanced_sommerfeld_coefficient_mJ_per_K2_per_mol_of_atoms": 1.63, "density_g_per_cm3": 6.42, "volume_Å3_per_atom": 13.67, "magnetic_order": "none", "dimensions_of_bonding": 3, "is_polar": false, "nearest_neighbours_Å": {"Ti–N": 2.07, "Ti–Pd": 2.64}, "neighbours": {"Ti1": "2 N at 2.12 Å (153° apart), 3 Pd (2 at 2.67 and 1 at 3.24 Å) and 10 Ti (4 at 2.89 and 6 at 3.04 Å)", "Ti2": "2 N at 2.07 Å (94° apart), 3 Pd (2 at 2.64 and 1 at 2.83 Å) and 10 Ti at 2.81 to 3.28 Å", "Pd": "9 Ti (8 at 2.64 to 2.83 and 1 at 3.24 Å) and 2 Pd at 3.04 Å", "N": "6 Ti (4 at 2.07 and 2 at 2.12 Å) [NTi₆ octahedron, angles 86 to 94°]"}, "lowest_mixture_of_other_formulas": [{"formula": "Ti4Pd2N", "space_group": "Fd-3m", "share_of_atoms": 0.7, "formation_energy_eV_per_atom": -0.945, "structure_is_by_analogy": true}, {"formula": "Ti2N", "space_group": "P4_2/mnm", "share_of_atoms": 0.3, "formation_energy_eV_per_atom": -1.458, "structure_is_from": "the Materials Project"}], "energy_above_that_mixture_meV_per_atom": -7}, "notes_on_the_results": {"notes": ["The formation energy is relative to ω-Ti (lower in r²SCAN than its usual form), fcc Pd (ferromagnetic in r²SCAN, unlike the real metal; the moments lower that metal by about 10 meV per Pd atom) and N₂ molecules.", "The crystal lies 17 meV per atom above another structure of this formula, one from Alexandria in space group Imma. That structure has a formation energy of −1.123 eV per atom and 13.7 Å³ per atom, and is listed with 10 atoms in its primitive cell. On its own mesh of k-points, that structure's gap is zero in r²SCAN.", "No lower state came from starting with parallel or opposed spins."]}, "run_times": {"relaxation_and_ground_state": ["The learned potential PET-MAD, first guess at the structure, which DFT may not use (10 atoms): 10 s on 4 vCPUs (Intel Xeon).", "r²SCAN single point, 8 runs (10 atoms): from 10 s (80 k-points, spin-polarised) to 55 s (288 k-points, spin-polarised, light settings) on 4 vCPUs, summing to 4.0 min.", "r²SCAN single point, 3 runs (spin-polarised, light settings): from 6 s (10 atoms, 288 k-points) to 15 s (20 atoms, 144 k-points) on 16 vCPUs (AMD EPYC), summing to 36 s.", "r²SCAN relaxation (10 atoms, 288 k-points, 6 steps): 8 s on 16 vCPUs (AMD EPYC).", "r²SCAN single point with band energies (10 atoms, 432 k-points, bands at 273 k-points): 16 s on 16 vCPUs (AMD EPYC).", "Together these used 32 vCPU-minutes."]}}